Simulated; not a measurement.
{"formula": "BaPtAs", "space_group": "P2_13", "property": "Seebeck coefficient against doping and temperature", "of": {"carriers": "holes"}, "method": {"name": "Boltzmann equation at a constant relaxation time, on HSE06's bands with spin–orbit coupling, as our own script fitted them to its levels and r²SCAN's", "program": "The DFT code and BoltzTraP2 26.3.1", "known_error": "In our tests on five undoped semimetals at 300 K, it had the wrong sign in two, and missed the measured coefficients by 8 to 79 μV/K, while it gave another, Fe₂VAl, a false gap of about 1 eV. In later tests with the DFT code on ScAs and WSi₂, whose bands overlap by over 1 eV, it had the right signs, and missed their small coefficients by up to 7 μV/K. Our only test on a doped crystal whose bands overlap by over 0.1 eV in r²SCAN was Cu₃SbSe₄, which is really a semiconductor, and there it missed measured coefficients by up to 370 μV/K."}, "notes": ["BoltzTraP2 interpolated the bands from 569 k-points that symmetry leaves distinct, and misses further points near the edges by about 4 meV.", "Each mass is that of one parabolic band with as many holes and the same conductivity or Seebeck coefficient. Those are of the holes alone, and count the undoped crystal's own among them.", "While one sign of carrier conducts, the coefficient depends on how the relaxation time changes with energy, and not on its length. The second set of values has scattering in proportion to the density of states, which in doped crystals missed measurements by more, nearly always falling short, and sometimes had the wrong sign. Among undoped semimetals it had the measured sign in CoSi, NbP, NbAs, TaAs and ScAs, but on r²SCAN's bands not in Fe₂VAl.", "Doping only moves the Fermi level in the static crystal's bands, which is crude at 10²¹ per cm³. Phonon drag and polarons are left out, and whether the crystal can be so doped or so heated isn't calculated."], "caution": "Some of these results are doubtful; see the notes after them.", "values": {"net_doping_per_cm3": [1e+18, 1e+19, 1e+20, 1e+21], "seebeck_coefficient_microvolt_per_K": {"300 K": [21, 21, 24, 24], "600 K": [13, 13, 17, 28], "900 K": [-4, -3, -1, 16]}, "seebeck_coefficient_with_scattering_by_density_of_states_microvolt_per_K": {"300 K": [-27, -27, -26, -8], "600 K": [-28, -28, -29, -28], "900 K": [-28, -28, -29, -31]}, "conductivity_over_relaxation_time_1e18_per_ohm_m_s": {"300 K": [40, 41, 42, 56], "600 K": [44, 44, 45, 53], "900 K": [49, 49, 49, 53]}, "undoped_seebeck_coefficient_microvolt_per_K": {"300 K": 21, "600 K": 13, "900 K": -4}, "undoped_seebeck_coefficient_with_scattering_by_density_of_states_microvolt_per_K": {"300 K": -27, "600 K": -28, "900 K": -28}, "undoped_conductivity_over_relaxation_time_1e18_per_ohm_m_s": {"300 K": 40, "600 K": 44, "900 K": 49}, "undoped_carriers_of_each_sign_per_cm3": {"300 K": 3.3e+20, "600 K": 4.5e+20, "900 K": 6.4e+20}, "fermi_level_below_the_valence_band_top_eV": {"300 K": [0.14, 0.14, 0.15, 0.23], "600 K": [0.13, 0.13, 0.14, 0.21], "900 K": [0.11, 0.12, 0.12, 0.2]}, "conductivity_mass_in_electron_masses": {"300 K": [0.47, 0.48, 0.5, 0.74], "600 K": [0.65, 0.65, 0.67, 0.89], "900 K": [0.89, 0.89, 0.91, 1.1]}, "seebeck_mass_in_electron_masses": {"300 K": [1.5, 1.5, 1.6, 1.6], "600 K": [1.5, 1.5, 1.5, 1.5], "900 K": [1.4, 1.4, 1.4, 1.3]}, "highest_power_factor_over_relaxation_time_1e10_W_per_m_K2_s": {"300 K": 3.6, "600 K": 4.1, "900 K": 1.3}, "doping_at_that_power_factor_per_cm3": {"300 K": 6e+20, "600 K": 9e+20, "900 K": 1e+21}, "seebeck_coefficient_at_that_power_factor_microvolt_per_K": {"300 K": 27, "600 K": 28, "900 K": 16}, "overlap_of_these_bands_eV": 0.53}, "structure": {"cell": {"a": 6.728}, "sites": [["Ba", "4a", 0.1132, 0.1132, 0.1132], ["Pt", "4a", 0.4034, 0.4034, 0.4034], ["As", "4a", 0.8287, 0.8287, 0.8287]], "relaxed_in": "r²SCAN+rVV10", "starting_structure": "a calculated one from the Materials Project"}, "ground_state": {"method": "r²SCAN+rVV10", "program": "dft", "energy_above_hull_meV_per_atom": 0, "magnetic_order": "none"}, "notes_on_the_results": {"notes": ["The bands are r²SCAN's, corrected by a fit to HSE06's own levels at 46 k-points. Near the edges the fit misses a point that is left out of it by about 7 meV, on average.", "The bands have an overlap of 0.53 eV, against an overlap of 0.46 eV in r²SCAN with spin–orbit coupling. A narrow gap or an overlap can change much with the method, and these results with it.", "Within 0.3 eV of their top, the valence bands have maxima at a point near k = (0.28, 0.28, 0) (12 valleys, in one spin–orbit branch) and at a point near k = (0.32, 0, 0.28) (12 valleys, in one spin–orbit branch, 0.11 eV lower). Here k is in the reciprocal axes of the conventional cell. Valleys with a barrier of under 15 meV between them count as one. Where the coupling parts the spins, a valley that is named for a point may lie beside it.", "If the real crystal has a gap, even HSE06 may leave it too narrow or closed, since the structure was relaxed without one, which can move the bonds that set it.", "The undoped crystal's own electrons and holes change the coefficient by 10 μV/K or more up to 10²¹ per cm³ at 300 K, up to 10²¹ at 600 K and up to 10²¹ at 900 K, and the second set's often at heavier doping and lower temperature too. Those values, of which some even have their sign reversed, hang on the overlap, and on giving electrons and holes the same relaxation time.", "The undoped values hang on the overlap, and the coefficient above all on the assumption that electrons and holes have the same relaxation time. At 300 and 600 K the two sets disagree even in its sign, so the bands alone don't settle it.", "The highest power factor is sought among the dopings of 10¹⁷ to 10²¹ per cm³ that give the coefficient the carriers' own sign, and leave the Fermi level within 0.5 eV of the overlap. At 900 K it is still rising at one of those limits. At 300, 600 and 900 K its coefficient is under 100 μV/K in size, so the carriers' own conduction of heat would leave a poor thermoelectric.", "The remaining notes are on the crystal's structure and ground state.", "Only estimates put some other structures of this formula higher, so one may still be lower. They rest partly on a stored DFT result in the DFT code's r²SCAN, shifted by a fit to the scale of the DFT code's r²SCAN+rVV10, and partly on a structure that a learned potential relaxed, and DFT didn't."]}, "run_times": {"this_property": ["r²SCAN single point, 2 runs (12 atoms): 16 s (32 k-points) and 66 s (432 k-points) on 4 vCPUs (AMD EPYC).", "r²SCAN single point with band energies, 2 runs (12 atoms, 128 k-points): 20 s (bands at 58 k-points) and 26 s (bands at 163 k-points) on 16 vCPUs (AMD EPYC).", "r²SCAN single point with band energies, 2 runs (12 atoms, 128 k-points): 39 s (bands at 10 k-points) and 41 s (bands at 12 k-points) on 4 vCPUs (AMD EPYC).", "r²SCAN+SOC single point with band energies, 12 runs (12 atoms, 250 k-points): from 33 s (bands at 4 k-points) to 1.8 min (bands at 83 k-points) on 16 vCPUs (AMD EPYC), summing to 15 min.", "Gaussian-process model of a hybrid's correction to the bands, 4 runs: 3 to 4 s each on 4 vCPUs (AMD EPYC), summing to 13 s.", "HSE06+SOC single point with band energies, 7 runs (12 atoms, 3×3×3 k-mesh, bands at 6 k-points, light settings): 4.2 to 5.1 min each on 32 vCPUs (AMD EPYC), summing to 33 min.", "BoltzTraP2, band interpolation and Boltzmann transport (12 atoms, 24 bands, 569 irreducible k-points): 10 s on 4 vCPUs (AMD EPYC).", "BoltzTraP2, band interpolation and search for valleys (12 atoms, 24 bands, 569 irreducible k-points): 8 s on 4 vCPUs (AMD EPYC).", "Together these used 22 vCPU-hours."]}}